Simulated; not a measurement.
{"formula": "BaNi2Sb2", "space_group": "C2/m", "property": "optical response and colour of a metal", "method": {"name": "r²SCAN", "program": "dft", "known_error": "In our tests on 21 metals, its reflectance near 633 nm missed the measured one by 4 percentage points in the median, but by 19 to 28 in copper, TiN and AuAl₂, and in an earlier test by 38 in VN."}, "notes": ["The spectrum is that of independent particles, without local fields or spin–orbit coupling. The free electrons' damping isn't calculated, but taken as 0.1 eV. The transitions between bands are smeared by 0.1 eV, and their lifetimes, which would smooth peaks and dips, are left out.", "A reflectance is a flat surface's at normal incidence, and the colour is that of its mirror reflection in daylight. They and ε are means over polarisations. The film is free-standing and has that mean ε, and the sunlight is AM1.5G. The sphere is far smaller than the wavelength, and a value for a range is a mean over photon energy. The dip is the lowest clear local minimum from 390 to 750 nm, and its place is only rough.", "The lowest plasmon is taken as the first energy at which ε₁ rises through zero with an ε₂ under 2, or under 5 if that zero is sharp. The strongest peak of energy loss can lie far higher. Over 8 eV ε₁ often grazes zero, so the plasmon can be many eV wide, and another zero could have counted. Its energy hasn't been tested against measurement."], "caution": "The crystal's structure or ground state is in some doubt; see the notes after the results.", "values": {"unscreened_plasma_energy_of_free_electrons_eV": 3.7, "least_unscreened_plasma_energy_over_polarisations_eV": 3.13, "polarisation_of_plasmon_and_onset": "in the direction in which the crystal conducts best", "lowest_plasmon_eV": 12.33, "interband_onset_eV": null, "reflectance_percent": {"450 nm": 31, "550 nm": 33, "633 nm": 47, "650 nm": 50}, "permittivity_at_633_nm": {"ε1": -2.5, "ε2": 8.3}, "dip_in_reflectance": {"wavelength_nm": 460, "reflectance_percent": 30}, "interband_ε2": {"0.5 eV": 19, "0.75 eV": 24, "1 eV": 31, "1.25 eV": 24, "1.5 eV": 17, "2 eV": 7.7, "3 eV": 8.0, "5 eV": 6.9}, "plasmonic_quality_−ε1/ε2_at_633_nm": 0.3, "colour_CIELAB": {"L*": 66, "a*": 10, "b*": 7, "C*": 12}, "sunlight_absorbed_by_an_opaque_piece_percent": 50, "daylight_through_a_10_nm_film_percent": 51, "width_of_hyperbolic_range_eV": 0.0, "absorption_of_a_small_sphere_in_water_um2_per_um3": {"400 to 700 nm": 22, "700 to 1350 nm": 7.6}, "mean_interband_ε2_from_800_to_2500_nm": 24}, "structure": {"cell": {"a": 12.157, "b": 4.405, "c": 4.595, "beta": 109.44}, "sites": [["Ba", "2a", 0, 0, 0], ["Ni", "4i", 0.2459, 0, 0.8254], ["Sb", "4i", 0.3429, 0, 0.3987]], "relaxed_in": "r²SCAN", "starting_structure": "a calculated one, made by putting other elements into a structure from the Materials Project or the Crystallography Open Database and relaxing it with the learned potential PET-OMat"}, "ground_state": {"method": "r²SCAN", "program": "dft", "energy_above_hull_meV_per_atom": 0, "magnetic_order": "none"}, "notes_on_the_results": {"notes": ["The free electrons' plasma energy is 3.70 eV (4.1 along b, 3.8 at 20° from c and 3.1 at 39° from a). The plasmon is given for light polarised in the direction in which the crystal conducts best. That polarisation's ε₁ first rises through zero at 0.87 eV, but with an ε₂ of 25 that is too damped to count as a plasmon. The lowest zero that is sharp, or has little loss, is the plasmon at 12.33 eV.", "Up to 8 eV, the mean ε₂ of the transitions between bands has local peaks of 31 at 1.0 eV and 9.1 at 4.3 eV. For light polarised in the direction in which the crystal conducts best, the ε₂ of the transitions between bands is already over 1 at 0.3 eV, the lowest energy that is looked at, so no onset is given. A clear window, in which it stays under 1 just above the plasmon, is looked for only where the plasmon lies under 5 eV.", "At 633 nm, by axis, ε is −5.0 + 7.7i at 30° from a, −1.8 + 9.3i along b and −0.64 + 7.9i at 49° from c. Depending on the polarisation, the reflectance runs from 41 to 55%, a contrast of 14 points.", "Between 0.5 and 5 eV, a small sphere of it in water absorbs with its most prominent peak at 2.12 eV, where its cross-section for each volume is 27 μm² per μm³ and ε is −2.3 + 6.1i for the polarisation that absorbs most. By 5 eV that cross-section has risen further, to 54. The sphere's plasmon needs ε₁ near −3.5 and a small ε₂.", "From 4.16 eV to 5.26 eV, ε₁ is negative for one polarisation and positive for another, and that is the widest of several such stretches. But to count as hyperbolic it has to be larger in size than ε₂ in both, and no such range is 0.05 eV wide. Within that stretch it comes nearest at 4.76 eV, where ε is −1.0 + 7.9i at 51° from a and 1.8 + 6.5i at 32° from c.", "The remaining notes are on the crystal's structure and ground state.", "Only estimates put some other structures of this formula higher, so one may still be lower. They rest partly on a stored DFT result in the DFT code's r²SCAN+rVV10, shifted by a fit to the scale of the DFT code's r²SCAN, and partly on a structure that a learned potential relaxed, and DFT didn't."]}, "run_times": {"this_property": ["r²SCAN single point with independent-particle optics (5 atoms, 480 k-points, 49 empty bands): 46 min on 4 vCPUs (AMD EPYC)."]}}